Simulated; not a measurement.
{"formula": "ZrCoIrZn", "space_group": "F-43m", "property": "magnetic ground state among collinear orders", "method": {"name": "r²SCAN", "program": "dft", "known_error": "On metals of V to Ni other than oxides and halides in our tests, it told rightly whether a magnet has a net moment or is an antiferromagnet in 82 of 96, made strong magnets' net moments 14% too large on average, and gave moments to 13 of 22 that have no magnetic order. Its competing phases and elements may have used any of our builds. Put on one zero, their energies agreed within 0.13 meV per atom in nine of ten, but about one magnetic run in fifty ended in another state."}, "notes": ["The moments are spins alone, and a site's is that within a sphere whose radius is about 0.4 of its atom's shortest bond.", "The values with spin–orbit coupling rest on a further run, with no atom moved and the spins started along c. All the others leave it out.", "r²SCAN puts the magnetic metals Cr, Fe and Co too low in energy beside many of their compounds, so one that has been made can seem unstable, most of all where that element is among its competing phases.", "Plain r²SCAN's moments in the antiferromagnetic metals that we tested were about right where the measured ones are large, but 1 to 2 μB too high where those are about 2 μB or less. Plain r²SCAN also gives moments, small or large, to many metals that have no magnetic order."], "caution": "Some of these results are doubtful; see the notes after them.", "structure": {"cell": {"a": 6.21}, "sites": [["Zr", "4a", 0, 0, 0], ["Co", "4c", 0.25, 0.25, 0.25], ["Ir", "4d", 0.75, 0.75, 0.75], ["Zn", "4b", 0.5, 0.5, 0.5]], "relaxed_in": "r²SCAN", "starting_structure": "a calculated one from the Open Quantum Materials Database"}, "values": {"magnetic_order": "antiferromagnetic", "kind_of_order_is_decided_in_this_method": true, "net_moment_μB_per_formula_unit": 0.0, "site_moments_μB": {"Co": [1.33, -1.33]}, "with_spin_orbit": {"sizes_of_spin_moments_μB": {"Co": 1.35}}, "without_it_on_the_same_k_points": {"sizes_of_spin_moments_μB": {"Co": 1.35}}, "list_of_orders": [{"order": "the ground state's order (spins opposed in 2/3 of the Co–Co pairs at 4.39 Å and 1/3 at 6.20 Å)", "energy_meV_per_magnetic_atom": -56}, {"order": "spins opposed in 2/3 of the Co–Co pairs at 4.39 Å and none at 6.20 Å", "energy_meV_per_magnetic_atom": -49}, {"order": "spins opposed in half of the Co–Co pairs at 4.39 Å and all at 6.20 Å", "energy_meV_per_magnetic_atom": -17.1}, {"order": "parallel spins (1.0 μB on Co)", "energy_meV_per_magnetic_atom": 0}]}, "ground_state": {"method": "r²SCAN", "program": "dft", "energy_above_hull_meV_per_atom": 122}, "notes_on_the_results": {"notes": ["By their coarse meshes of k-points, the list's energies can be several meV off.", "Spins are opposed in 2/3 of the Co–Co pairs at 4.39 Å and in 1/3 at 6.21 Å.", "This is the lowest state found from five collinear starts. The list's distances and energies, per Co, are from rougher runs with fewer k-points, on the structure relaxed from parallel spins. With the two compared states relaxed and with the full k-points, this state lies 58 meV per Co below parallel spins. The list leaves out the state without moments, which lies at +65.", "In its magnetic order, a distortion strains the crystal by up to 1.3%, which is averaged out in the structure that is given."]}}